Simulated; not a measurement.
{"formula": "BaMgP", "space_group": "P4/nmm", "property": "electric field gradients and quadrupole couplings", "method": {"name": "r²SCAN+rVV10", "program": "dft", "known_error": "In our tests on 74 crystals, 83 quadrupole couplings of various elements lay typically 10% from the measured ones, and within 25% four times in five, though small ones can be far off."}, "notes": ["The gradients are for atoms at rest. Vzz is the tensor's principal value of largest size. A coupling is the size of eQVzz/h, for the isotope's tabulated quadrupole moment Q (Stone, IAEA, INDC(NDS)-0833, 2021)."], "caution": "Some of these results are doubtful; see the notes after them.", "values": {"sites": {"Ba": {"Vzz_1e21_V_per_m2": -5.39, "asymmetry": 0.0, "isotope": "137Ba", "quadrupole_coupling_size_MHz": 30.8, "highest_NQR_line_MHz": 15.4}, "Mg": {"Vzz_1e21_V_per_m2": 0.24, "asymmetry": 0.0, "Vzz_axis": "along c", "isotope": "25Mg", "quadrupole_coupling_size_MHz": 1.17, "highest_NQR_line_MHz": 0.351}, "P": {"Vzz_1e21_V_per_m2": 0.58, "asymmetry": 0.0}}}, "structure": {"origin_choice": 2, "cell": {"a": 4.24, "c": 10.291}, "sites": [["Ba", "2c", 0.25, 0.25, 0.3063], ["Mg", "2a", 0.75, 0.25, 0], ["P", "2c", 0.25, 0.25, 0.8552]], "relaxed_in": "r²SCAN+rVV10", "starting_structure": "a calculated one from the Alexandria database"}, "ground_state": {"method": "r²SCAN+rVV10", "program": "dft", "energy_above_hull_meV_per_atom": 96, "magnetic_order": "none"}, "notes_on_the_results": {"notes": ["At Ba and P, a coarser mesh of k-points may change the gradient by up to a quarter, or by 0.04 × 10²¹ V/m² where it is small."]}, "run_times": {"this_property": ["r²SCAN+rVV10 single point with electric field gradients (6 atoms, 2,250 k-points): 13 s on 16 vCPUs (AMD EPYC).", "r²SCAN+rVV10 single point with electric field gradients (6 atoms, 968 k-points): 15 s on 4 vCPUs (AMD EPYC).", "Together these used 4.5 vCPU-minutes."]}}